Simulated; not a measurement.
{"formula": "C22H18O6", "space_group": "C2", "property": "orbital make-up of the electronic states", "method": {"name": "r²SCAN+rVV10, with Löwdin's projections of the states", "program": "our DFT code", "known_error": "In our tests on 61 crystals, our DFT code and VASP agreed within 0.05 eV on a centre and 1 point on a share nine times in ten, but another choice of orbitals often changes a share by 10 to 60% of itself, and typically moves a centre by 0.1 eV, or by 0.3 for an early metal's d and 0.7 for a metal's p."}, "notes": ["Our DFT code projects the states on free atoms' orbitals, made orthogonal by Löwdin's method, and our own script averages over energy, so counts and shares are approximate.", "A shell's centre is the mean energy of the middle 80% of its filled states, over all its element's atoms, and its marks are the means around their 10% and 90% points. Its count includes its share of the bonds, so a formally empty shell has one too.", "What a shell has below the lowest energy that is counted, as in the 2s bands of N, O and F, is left out, so its count can be short.", "Energies are from the valence-band top, and states are counted down to −12 eV. A shell may have gaps between its marks, so its centre is a mean and needn't be a level. Weight in a distant band can pull a mark far out, and the centre too.", "The shares of the highest filled and the lowest empty state are means over any states that are degenerate with them. Those within 0.3 eV can differ, since a flatter band nearby can outweigh that state.", "The rest of the states lies in shells that aren't named, such as most elements' outer s, or in no orbital, as between the atoms.", "The remaining notes are on the crystal's structure and ground state.", "In a crystal of molecules, the gap in r²SCAN+rVV10 was typically 35 to 45% narrower than by G₀W₀ in our tests."], "values": {"filled_shells": {"C 2p": {"electrons_per_atom": 2.7, "centre_eV": -4.98, "lower_mark_eV": -9.3, "upper_mark_eV": -1.2}, "H 1s": {"electrons_per_atom": 0.7, "centre_eV": -5.54, "lower_mark_eV": -9.6, "upper_mark_eV": -2.9}, "O 2p": {"electrons_per_atom": 4.4, "centre_eV": -3.83, "lower_mark_eV": -7.4, "upper_mark_eV": -0.9}}, "shares_within_0.3_eV_of_the_valence_band_top_percent": {"O 2p": 53, "C 2p": 42, "H 1s": 1, "the rest": 4}, "shares_within_0.3_eV_of_the_conduction_band_bottom_percent": {"C 2p": 70, "O 2p": 27, "the rest": 3}, "shares_of_the_highest_filled_state_percent": {"C 2p": 49, "O 2p": 47, "H 1s": 1, "the rest": 3}, "shares_of_the_lowest_empty_state_percent": {"C 2p": 71, "O 2p": 26, "the rest": 3}}, "structure": {"cell": {"a": 21.832, "b": 3.67, "c": 12.538, "beta": 124.9}, "sites": [["C", "4c", 0.0084, 0, 0.0684], ["C", "4c", 0.024, 0.1999, 0.7799], ["C", "4c", 0.0446, 0.1609, 0.9091], ["C", "4c", 0.0527, 0.1484, 0.3325], ["C", "4c", 0.072, 0.0019, 0.4458], ["C", "4c", 0.078, 0.3197, 0.7615], ["C", "4c", 0.1165, 0.2601, 0.0134], ["C", "4c", 0.149, 0.9741, 0.5604], ["C", "4c", 0.1498, 0.406, 0.8663], ["C", "4c", 0.1689, 0.3816, 0.9926], ["C", "4c", 0.2252, 0.6191, 0.3453], ["H", "4c", 0.0306, 0.8829, 0.457], ["H", "4c", 0.0631, 0.3588, 0.6637], ["H", "4c", 0.0964, 0.2475, 0.3236], ["H", "4c", 0.1315, 0.2338, 0.1114], ["H", "4c", 0.1895, 0.5012, 0.847], ["H", "4c", 0.1932, 0.7599, 0.3741], ["H", "4c", 0.2243, 0.4565, 0.0749], ["H", "4c", 0.2069, 0.337, 0.3207], ["H", "4c", 0.2195, 0.7527, 0.2623], ["O", "4c", 0.064, 0.8292, 0.1514], ["O", "4c", 0.167, 0.8221, 0.6608], ["O", "4c", 0.1986, 0.1338, 0.544]], "relaxed_in": "r²SCAN+rVV10", "starting_structure": "a measured one from the Crystallography Open Database"}, "ground_state": {"method": "r²SCAN+rVV10", "program": "our DFT code", "energy_above_hull_meV_per_atom": 242, "magnetic_order": "none"}, "notes_on_the_results": {"notes": ["The remaining notes are on the crystal's structure and ground state.", "Its volume ends 6% smaller than in the measured structure from which it began. The calculation leaves out thermal and zero-point expansion."]}, "run_times": {"this_property": ["Our DFT code, r²SCAN+rVV10 single point with density of states (46 atoms, 7×7×7 k-mesh, 16×16×16 k-mesh for the density of states): 9.2 min on 16 vCPUs (AMD EPYC)."]}}